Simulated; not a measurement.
{"material": "Pm-3m MgPd(111) on Fm-3m PtIn₂(111)", "family": "joints between two conductors", "design": {"substrate": "PtIn2", "film": "MgPd", "fit": 1}, "method": "One abrupt interface between two stoichiometric slabs in vacuum, at 0 K, with the film strained to the substrate. Indices are on the axes of each space group's standard setting. Each crystal was relaxed beforehand in r²SCAN+rVV10 in VASP. The learned potential PET-MAD ranked its faces and endings, and with D3 chose the arrangement, and but for magnetic metals and some other magnets set the film's thinning and inner displacements and each slab's far face, which DFT holds as they are. r²SCAN+rVV10 in our DFT code (PAW, 480 eV, dipole correction) relaxed up to 6 Å on each side of the interface, and the same atoms of each slab alone, for up to three pairs of endings. The values are those of the pair with the highest work of separation less the cost of its two cuts, which is the potential's less what the bare slabs gain in DFT.", "check_against_measurements": {"summary": "The works were compared with published values for 30 pairs. The 6 pairs of solid elements, whose values rest on estimated surface energies, were 0.27 J/m² off (root mean square), but the 24 of a metal on a carbide, nitride or boride, mostly measured as liquid drops and then raised by 28% (the median by which the solid metals' calculated surface energies exceed their liquids' measured surface tensions), were 1.3 J/m² too high on average, and their differences hardly beat predicting none (1.15 against 1.26 J/m²). The work functions of 41 faces, nearly all of elements, were 0.31 eV off, and 0.11 eV too low on average. Works between other compounds, and the distance, are unchecked. About a fifth of the library was added after this comparison: most of its magnets, ordered alloys and semimetals, every crystal of over 24 atoms, and those with Pr, Nd or a noble gas.", "properties": {"work of separation": {"bar": "missed, with an error in a change of 1.18 J/m², against a bar of 0.45 and 1.44 for predicting no change", "least_change_taken_as_resolved": "1.45 J/m²"}, "contact potential": {"bar": "missed, with an error in a change of 0.41 eV, against a bar of 0.30 and 0.82 for predicting no change", "least_change_taken_as_resolved": "0.45 eV"}}}, "warnings": ["Nothing tests how far the two crystals would react in time, or whether this interface could be grown. Other faces, endings or oxygen contents can give very different values."], "substrate": {"formula": "PtIn2", "space_group": "Fm-3m", "lattice_lengths_A": [6.387, 6.387, 6.387], "face": "(111)", "cells_in_the_ending": 1, "outer_planes_before_relaxing": "In, Pt at 0.9 Å, In at 1.8 Å", "on_the_relaxed_bare_face": "each element's outermost atom lies at a depth of 0.0 Å for In and 0.9 Å for Pt", "bare_work_function_eV": 4.28}, "film": {"formula": "MgPd", "space_group": "Pm-3m", "lattice_lengths_A": [3.142, 3.142, 3.142], "face": "(111)", "cells_in_the_ending": 1, "outer_planes_before_relaxing": "Pd, Mg at 0.9 Å, Pd at 1.8 Å, Mg at 2.7 Å", "on_the_relaxed_bare_face": "each element's outermost atom lies at a depth of 0.0 Å for Pd and 0.6 Å for Mg", "note": "The lattice lengths are the unstrained crystal's, and the bare levels the strained film's.", "bare_work_function_eV": 4.41}, "fit": "1 cell of MgPd(111) on 1 of PtIn₂(111), with [1-10] along [10-1], in 17.7 Å² and 26 atoms; the film is strained by +1.6% and +1.6% in the plane and −0.7% along its normal", "values": {"work_of_separation_J_per_m2": 3.11, "shortest_distance_across_A": 2.75, "contact_potential_eV": 0.13}, "standard_errors": {}, "definitions": {"work_of_separation_J_per_m2": "The energy to part the interface into two relaxed slabs, with the film still strained.", "shortest_distance_across_A": "The shortest distance between an atom of the substrate and one of the film.", "contact_potential_eV": "The film's work function less the substrate's, on the bare faces that join."}, "search": ["the learned potential PET-MAD, with D3's dispersion, relaxed 32 placings of 2 pairs of endings, and has a work of separation of 3.17 J/m² for this one", "PtIn₂ ends, before relaxing and in one cell of its face, in In, Pt at 0.9 Å, In at 1.8 Å", "MgPd ends, before relaxing and in one cell of its face, in Pd, Mg at 0.9 Å, Pd at 1.8 Å, Mg at 2.7 Å"], "other_endings": ["in the same DFT with MgPd ending in Mg, Pd at 0.9 Å, Mg at 1.8 Å, Pd at 2.7 Å, which ranks 0.84 J/m² behind: contact potential −0.86 eV and work of separation 2.26 J/m², with a bare work function of 3.41 eV for MgPd and Mg–Pt nearest across (its joined cell's furthest atom, of Pd, moved 0.12 Å)"], "bonding": "shortest distance across 2.75 Å (Pd–In, the film's atom first); contacts within 1.17 times their covalent radii and 0.7 Å of both atoms' shortest: Pd–In 28.3 per nm² at 2.75–2.85 Å, Mg–Pt 5.7 per nm² at 2.76 Å, Pd–Pt 17.0 per nm² at 3.18–3.21 Å, Mg–In 17.0 per nm² at 3.19–3.22 Å", "structure": {"cell_A": [[4.516, 0.0, 0.0], [-2.258, 3.911, 0.0], [0.0, 0.0, 38.4]], "symbols": "In Pt In In Pt In In Pt In In Pt In Mg Pd Mg Pd Mg Pd Mg Pd Mg Pd Mg Pd Mg Pd", "substrate_atoms": 12, "positions_from_the_learned_potential_A": [[0.01, 2.61, 6.51], [-2.25, 3.91, 7.34], [2.26, 1.3, 8.27], [0.0, 0.0, 10.11], [2.26, 1.3, 11.03], [-0.0, 2.61, 11.95], [2.26, 1.3, 13.79], [-0.0, 2.6, 14.69], [2.26, 3.91, 15.63], [-0.0, 2.6, 17.41], [2.25, 3.91, 18.41], [2.25, 1.3, 19.31], [2.25, 3.87, 31.89], [-0.01, 2.57, 30.88], [2.25, 1.27, 30.16], [2.25, 3.87, 29.21], [-0.01, 2.57, 28.29], [2.25, 1.26, 27.42], [2.25, 3.87, 26.54], [-0.01, 2.57, 25.64], [2.25, 1.27, 24.76], [2.25, 3.87, 23.85], [-0.01, 2.58, 22.96], [2.25, 1.28, 22.07], [2.25, 3.9, 21.17], [-0.0, 2.6, 20.26]], "relaxed_positions_A": [[0.01, 2.61, 6.51], [-2.25, 3.91, 7.34], [2.26, 1.3, 8.27], [0.0, 0.0, 10.11], [2.26, 1.3, 11.03], [0.0, 2.61, 11.95], [2.26, 1.3, 13.79], [-0.01, 2.61, 14.7], [2.23, 3.92, 15.64], [-0.0, 2.6, 17.42], [2.24, 3.91, 18.42], [2.24, 1.31, 19.32], [2.27, 3.88, 31.93], [0.01, 2.57, 30.93], [2.27, 1.27, 30.2], [2.26, 3.87, 29.25], [0.01, 2.57, 28.33], [2.26, 1.26, 27.47], [2.26, 3.87, 26.58], [0.0, 2.57, 25.68], [2.26, 1.27, 24.77], [2.26, 3.88, 23.87], [-0.0, 2.58, 22.97], [2.25, 1.29, 22.08], [2.25, 3.9, 21.19], [-0.0, 2.6, 20.26]], "largest_force_eV_per_A": 0.013}, "run_times": ["structure search with the learned potential PET-MAD and D3 (26 atoms): 71 s on 16 vCPUs (AMD EPYC).", "r²SCAN+rVV10 relaxation of a slab in our DFT code, 5 runs (12 to 26 atoms): 14 to 57 s each on 16 vCPUs (AMD EPYC).", "r²SCAN+rVV10 single point of a slab in our DFT code, 5 runs (12 to 26 atoms): 10 to 60 s each on 16 vCPUs (AMD EPYC)."]}